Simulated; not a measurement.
{"step": "BH2* → BH* + H*", "face": "Pt(111)", "about": "Part of a network of reactions for the thermal atomic layer deposition of Pt on itself. The slab was cut from the crystal at rev-vdW-DF2's lattice (a = 3.954 Å), and is 6.8 Å thick, with its lowest 50% of atoms held. In rev-vdW-DF2's tests of this slab with Cl, CO and an adatom, a finer k-mesh than the energies' moved an energy of adsorption by up to 0.02 eV (1.5%), a wider cell (where the site was the same) by 0.03 eV (1.7%), and more held layers by 0.04 eV (2.7%), where the percentages are of those energies' mean size.", "method": "Plane-wave PAW DFT in our DFT code. rev-vdW-DF2 made the structures and vibrations, from starts that learned potentials proposed, and r²SCAN+rVV10, optB88-vdW and RPBE are single points on those structures. optB88-vdW is close kin to rev-vdW-DF2, so their agreement shows little, and RPBE has no dispersion, so it binds large fragments too weakly. A star marks what is adsorbed. Each fragment is alone in its cell on a clean face, where a film that grows is crowded and rough. Energies are electronic, with no zero-point energy unless they say so. The slab is Pt76, with its lowest 38 atoms held, in a cell of 1.29 nm² by 22.5 Å, with a dipole correction. Its k-mesh is 2×2 shifted for structures and 3×3 shifted for energies, which are extrapolated from a Gaussian smearing of 0.2 eV. Each energy had a search for lower electronic states. rev-vdW-DF2's also tested for a magnet, and the other methods have spin only where it found one. Wavenumbers are with the slab held still, so by the reduced mass the stretch of a bond to one of its atoms is too low, by up to about half where that atom is much the lighter. Reactants and products are each at their lowest found, and apart, from runs that aren't among those timed here. Atoms count as bonded within 1.22 times the sum of their covalent radii plus 0.1 Å, and hollows of different stacking aren't told apart.", "search": "The learned potential PET-MAD began 18 scans and 40 guesses with the bonds half made, and refined the lowest, which it also tried at 24 other places. Another learned potential climbed from 32 copies of the lowest tops. DFT tried 1 of the lowest paths, and a lower one may exist. Moves between sites and conformers are taken to be faster than the step. One calculator jumped between all these structures, which is the likely cause of any warning on its trajectory's energy.", "known_errors": ["Against 15 barriers of small molecules on Ru, Rh, Ir and NiAl, derived from measurements (three are those of functionals that match molecular beams, one of them RPBE), the mean absolute error was 0.41 eV (46% of the mean size) in rev-vdW-DF2, 0.50 (55%) in r²SCAN+rVV10, 0.35 (39%) in optB88-vdW and 0.16 (18%) in RPBE. On average rev-vdW-DF2 put the 7 from the gas 0.56 eV (77%) too low, the 5 splittings on the surface 0.29 eV (31%) too low and the 3 recombinations 0.28 eV (22%) too high. In rev-vdW-DF2, 29 differences between them of over 0.2 eV (0.87 on average) were 58% off, and 86% had the right sign. So rev-vdW-DF2 missed our pass mark (0.2 eV and 25%, with differences under 50% off and 85% right in sign). RPBE met it. Trends between faces are barely tested. No measured case had a halogen, a precursor or a large ligand, or was on Mo or a silicide.", "A random 162 steps were searched again on PET-MAD alone, about three times as hard and from another seed. In rev-vdW-DF2 its top was over 0.1 eV lower (about 14% of a typical barrier) in 24, and that much higher in 11. Only 10 of the lower ones were converged saddles that lead to the products, and those were at most 0.5 eV lower.", "As a test of the program alone, VASP made r²SCAN+rVV10 single points on the same structures for 1099 steps of smaller fragments without spin. Its barriers differed from our DFT code's by a mean 0.004 eV (0.6% of their mean size), and by at most 0.03."], "outcome": "In DFT a rough band between a minimum of the reactants and one of the products showed no saddle above both, so the top is the highest minimum on it.", "top_above_the_reactants_eV": {"rev-vdW-DF2": 0.0, "r²SCAN+rVV10": 0.0, "optB88-vdW": 0.0, "RPBE": 0.0, "range": "0.00 eV, of values near zero (0.00 eV without RPBE)"}, "reaction_energy_eV": {"rev-vdW-DF2": -0.72, "r²SCAN+rVV10": -0.69, "optB88-vdW": -0.78, "RPBE": -0.81, "range": "0.12 eV, 16% of their mean size (0.09 eV without RPBE)", "signs": "agree"}, "rates": {"about": "By transition-state theory, at kT/h over the highest in free energy of the top and the two sides, with no tunnelling, diffusion or count of equivalent paths. Where two fragments meet, a constant is per site, and is to be multiplied by both coverages. The adsorbate's atoms vibrate harmonically on a rigid slab, with imaginary modes and those under 50 cm⁻¹ raised to that, which understates the entropy of what is loosely bound.", "°C": [200, 300, 400], "forward": {"rev-vdW-DF2_zero_point_change_to_the_top_eV": 0.0, "rev-vdW-DF2_prefactor_over_the_top_at_300_°C_per_s": "1.2e+13", "log10_rate_constant_per_s": {"rev-vdW-DF2": [13.0, 13.1, 13.1], "r²SCAN+rVV10": [13.0, 13.1, 13.1], "optB88-vdW": [13.0, 13.1, 13.1], "RPBE": [13.0, 13.1, 13.1], "range": [0.0, 0.0, 0.0], "range_without_RPBE": [0.0, 0.0, 0.0]}}, "backward": {"rev-vdW-DF2_zero_point_change_to_the_top_eV": 0.02, "rev-vdW-DF2_prefactor_over_the_top_at_300_°C_per_s": "9.7e+12", "log10_rate_constant_per_s": {"rev-vdW-DF2": [5.0, 6.5, 7.5], "r²SCAN+rVV10": [5.3, 6.7, 7.7], "optB88-vdW": [4.4, 6.0, 7.1], "RPBE": [4.1, 5.7, 6.8], "range": [1.2, 1.0, 0.9], "range_without_RPBE": [0.9, 0.7, 0.6]}}}, "in_rev-vdW-DF2": {"apart": {"BH2*": "B to 3 Pt; H to 1 Pt (×2)", "BH*": "B to 3 Pt", "H*": "H to 3 Pt"}, "along_the_path": {"before": {"eV_against_the_top_on_the_structures_mesh": 0.0, "parting_B1–H2_Å": 1.34, "bonded": "B to 3 Pt; H to 1 Pt (×2)"}, "top": {"eV_against_the_top_on_the_structures_mesh": 0.0, "parting_B1–H2_Å": 1.34, "bonded": "B to 3 Pt; H to 1 Pt (×2)"}, "after": {"eV_against_the_top_on_the_structures_mesh": -0.55, "parting_B1–H2_Å": 2.3, "bonded": "B to 3 Pt; H to 1 Pt"}}, "at_the_top": {"bonds_to_the_slab_Å": {"B1–Pt(s)": [2.02, 2.09, 2.09], "H2–Pt(s)": [1.79], "H3–Pt(s)": [1.8]}, "own_bonds_Å": {"B1–H2": 1.34, "B1–H3": 1.34}, "bader_charge_e": 0.36, "bader_charges_e": {"B1": 0.92, "H2": -0.28, "H3": -0.28}, "work_function_eV": {"clean": 5.95, "with_it": 5.74}, "d_band_centre_of_the_bonded_atoms_when_clean_eV": -2.18, "largest_move_of_a_slab_atom_Å": 0.2, "wavenumbers_cm-1": "382 406 473 492 569 628 1003 1752 1794", "structure_Å": "B1 0.00 0.00 1.22; H2 1.21 0.06 1.80; H3 -0.78 0.92 1.80; Pt(s) -0.66 -1.54 0.09; Pt(s) -1.07 1.40 0.09; Pt(s) 1.75 0.18 0.09"}}, "run_times": ["a search for a fragment's poses with the learned potential PET-MAD (79 atoms): 192 s on 16 vCPUs (Intel Xeon).", "a search for a step's saddles with the learned potential PET-MAD (79 atoms): 738 s on 16 vCPUs (Intel Xeon).", "rev-vdW-DF2 search for a saddle and its ends in our DFT code, with the learned potential PET-MAD choosing the steps (79 atoms): 1,121 s on 16 vCPUs (AMD EPYC).", "rev-vdW-DF2 relaxation of a slab in our DFT code (76 atoms): 85 s on 16 vCPUs (Intel Xeon).", "rev-vdW-DF2 single point on a slab in our DFT code, with a search for lower electronic states, 3 runs (76 to 79 atoms): 46 to 1,560 s each on 16 vCPUs (AMD EPYC, Intel Xeon).", "r²SCAN+rVV10 single point on a slab in our DFT code, with a search for lower electronic states, 2 runs (76 to 79 atoms): 208 to 400 s each on 16 vCPUs (AMD EPYC, Intel Xeon).", "optB88-vdW single point on a slab in our DFT code, with a search for lower electronic states, 2 runs (76 to 79 atoms): 71 to 76 s each on 16 vCPUs (AMD EPYC).", "RPBE single point on a slab in our DFT code, with a search for lower electronic states, 2 runs (76 to 79 atoms): 78 to 104 s each on 16 vCPUs (AMD EPYC, Intel Xeon).", "searches for saddles and their ends with a learned potential, and not DFT (79 atoms): 17 s on one shared H100.", "rev-vdW-DF2 force constants of an adsorbate by finite differences in our DFT code (79 atoms): 325 s on 16 vCPUs (AMD EPYC)."]}